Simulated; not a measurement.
{"formula": "SrFeP2O7", "space_group": "P2_1/c", "property": "surface energy and band edges", "of": {"face": "(0 0 1)", "termination": "O, with Sr at 0.13 Å beneath it as cut"}, "method": {"name": "r²SCAN+U (U = 2.5 eV on Fe) on a slab, with HSE06 for the band edges that are marked so", "program": "dft", "known_error": "Magnets with a gap are untested, and on ten faces of other crystals ionisation energies were on average 0.8 eV too low in r²SCAN and 0.4 eV off in HSE06, and up to 1.7 and 1.1 too low. No slab in those tests had a U."}, "notes": ["The slab was started in the crystal's magnetic order, and no other was tried at the face.", "The moments are sizes, for each element's outermost atoms, however deep those lie. Each is within a sphere whose radius is about 0.4 of its atom's shortest bond, so a change in that bond at the face changes the value by that alone.", "The cut breaks 18.0 Sr–O (2.54 to 2.78 Å) and 4.5 Fe–O (2.20 Å) bonds per nm², for the two new faces together.", "In the slab's middle, the orbitals that have a U started from the crystal's own filling. Near its faces they went on from a thinner slab's, which had started from that too. The free atoms were slightly shaken. The outer ions' other fillings weren't searched, and one may lie lower.", "The slab is bare and stoichiometric. A learned potential (PET-OMat) chose its cut and starting positions, from which r²SCAN+U relaxed it, with its middle held. A reconstruction may have been missed.", "The remaining notes are on the crystal's structure and ground state.", "In our tests on oxides, the gap in r²SCAN with a U missed measured ones by 0.5 eV on average, and was about as often too wide as too narrow.", "r²SCAN+U can choose the wrong magnetic order, or give one to a crystal that really has none."], "caution": "Some of these results are doubtful; see the notes after them.", "values": {"surface_energy_J_per_m2": 0.83, "ionisation_energy_eV": 5.48, "electron_affinity_eV": 2.02, "ionisation_energy_hse06_eV": 5.76, "electron_affinity_hse06_eV": 1.53, "gap_at_face_eV": 3.47, "tensile_surface_stress_averaged_over_directions_N_per_m": 0.1, "outer_atoms_move_out_from_slab_middle_A": {"O": -0.35}, "moment_within_spheres_of_topmost_atoms_μB": {"Fe": 3.32}, "their_moment_within_spheres_in_the_crystal_μB": {"Fe": 3.4}}, "structure": {"cell": {"a": 5.378, "b": 8.264, "c": 13.79, "beta": 112.6}, "sites": [["Sr", "4e", 0.0644, 0.161, 0.2782], ["Fe", "4e", 0.4262, 0.1498, 0.6055], ["P", "4e", 0.2056, 0.6995, 0.0188], ["P", "4e", 0.4129, 0.5366, 0.6644], ["O", "4e", 0.0615, 0.1687, 0.4703], ["O", "4e", 0.1985, 0.6839, 0.9078], ["O", "4e", 0.2819, 0.6197, 0.7318], ["O", "4e", 0.2857, 0.0602, 0.7943], ["O", "4e", 0.2865, 0.6144, 0.5489], ["O", "4e", 0.3266, 0.1397, 0.151], ["O", "4e", 0.4322, 0.5976, 0.0977]], "relaxed_in": "r²SCAN+U (U = 2.5 eV on Fe)", "starting_structure": "a measured one from the Crystallography Open Database", "slab": {"atoms": 88, "thickness_A": 25.5, "surface_cell": {"a": 5.38, "b": 8.26, "gamma": 90.0}}}, "ground_state": {"method": "r²SCAN+U", "program": "dft", "energy_above_hull_meV_per_atom": 0, "magnetic_order": "antiferromagnetic"}, "notes_on_the_results": {"notes": ["Relaxing moves O atoms by up to 1.2 Å, so the values are of a face that has rearranged, and may no longer end as it was cut.", "In HSE06 the crystal and the slab may have their open shells in different states, so its band edges are less sure."]}, "run_times": {"this_property": ["The learned potential PET-OMat, first guess at the structure, which DFT may not use (44 atoms): 12 s on 4 vCPUs (AMD EPYC).", "The learned potential PET-OMat, screening and relaxations of candidate slabs, 6 runs: from 10 s (at most 96 atoms) to 25 min (at most 200 atoms, 10 faces) on 16 vCPUs (AMD EPYC), summing to 50 min.", "r²SCAN+U relaxation in a fixed cell, 9 runs (spin-polarised): from 68 s (44 atoms, 6 k-points, cell with vacuum, 8 steps) to 13 min (220 atoms, 4 k-points, cell with vacuum, 7 steps) on 16 vCPUs (AMD EPYC), summing to 41 min.", "r²SCAN+U single point, 12 runs (spin-polarised): from 24 s (44 atoms, 6 k-points, cell with vacuum) to 7.4 min (220 atoms, 6 k-points, cell with vacuum) on 16 vCPUs (AMD EPYC), summing to 23 min.", "r²SCAN+U single point with band energies, 4 runs (spin-polarised): from 21 s (44 atoms, 18 k-points, bands at 1 k-point) to 23 min (220 atoms, 6 k-points, bands at 17 k-points, cell with vacuum) on 16 vCPUs (AMD EPYC), summing to 37 min.", "HSE06 single point with band energies (44 atoms, 18 k-points, bands at 2 k-points, spin-polarised): 2.1 min on 32 vCPUs (AMD EPYC).", "HSE06 single point, 2 runs (spin-polarised, cell with vacuum): 62 min (88 atoms, 3 k-points) and 2.8 h (132 atoms, 2 k-points) on 32 vCPUs.", "HSE06 single point (44 atoms, 6 k-points, spin-polarised, cell with vacuum): 57 min on 16 vCPUs (AMD EPYC).", "Together these used 178 vCPU-hours.", "These runs were for 3 cuts of its faces together."]}}